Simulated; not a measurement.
{"series": "H that leaves one passivated site, to end in a nearby bond (at H114, a dangling bond on In, backed by two P and one O) in a stack of Al₂O₃ on In-terminated InP(001), by the charge", "what_changes": "the charge", "about": "These values are gathered from the members' own records, and the series may have further members that aren't given here. A pair of members is compared in the methods that have both. The methods disagree on it if two put it in opposite orders, each by more than any stated margin, and it's otherwise too close to tell if one is within that margin. Signs are counted likewise. A percentage is null where the mean size is within the margin. Agreement between methods doesn't show that they're right.", "quantities": [{"quantity": "the reverse barrier, in eV", "methods_and_checks": [{"for": ["no added charge"], "about": "Plane-wave PAW DFT, with waves that fade out about a cutoff of 510 eV and end at 561, the one k-point (¼, ¼, ¼) and 0.01 eV of Gaussian smearing. A learned potential proposed each route, and r²SCAN and HSE06 each relaxed its ends and its elastic band, unless a member's note says otherwise. The other hybrids are single points on HSE06's path, and the other functionals on r²SCAN's. Each member has its own lowest route, so the partner atoms can differ, as well as what the series changes. A route has a start and an end. Each is this route's own local minimum, with the reactants or the products side by side, and their lowest form can lie well under it. Against 10 measured activation energies of H₂'s reaction with dangling bonds and of the H's loss, with zero-point terms, HSE06 was 0.35 eV off on average (16% of their size). That missed our marks, but beat predicting no change between like cases. The others' mean misses were: HISS 0.36 eV (17%), r²SCAN 0.39 eV (18%). At the Si and Ge of a channel, its barriers counted from H₂ in the gas were on average 0.33 eV too low (21%), and its energies to free an H atom 0.48 eV too high (18%). Some of the measured barriers count from H₂ dissolved in the oxide, which could move that first error by 0.1 eV (6%) either way. Those are all in Si, SiGe, SiC or SiO₂, and no other material's, passivant's or step's energy was checked. On Al₂O₃ on In-terminated InP(001): The disorder of so small a cell leaves a built-in field of about 0.5 V/nm in the film, in HSE06, which shifts its levels with depth."}, {"for": ["+1"], "about": "Plane-wave PAW DFT, with waves that fade out about a cutoff of 510 eV and end at 561, the one k-point (¼, ¼, ¼) and 0.01 eV of Gaussian smearing. A learned potential proposed each route, and r²SCAN and HSE06 each relaxed its ends and its elastic band, unless a member's note says otherwise. The other hybrids are single points on HSE06's path, and the other functionals on r²SCAN's. Each member has its own lowest route, so the partner atoms can differ, as well as what the series changes. A route has a start and an end. Each is this route's own local minimum, with the reactants or the products side by side, and their lowest form can lie well under it. Against 10 measured activation energies of H₂'s reaction with dangling bonds and of the H's loss, with zero-point terms, HSE06 was 0.35 eV off on average (16% of their size). That missed our marks, but beat predicting no change between like cases. The others' mean misses were: HISS 0.36 eV (17%), r²SCAN 0.39 eV (18%). At the Si and Ge of a channel, its barriers counted from H₂ in the gas were on average 0.33 eV too low (21%), and its energies to free an H atom 0.48 eV too high (18%). Some of the measured barriers count from H₂ dissolved in the oxide, which could move that first error by 0.1 eV (6%) either way. Those are all in Si, SiGe, SiC or SiO₂, and no other material's, passivant's or step's energy was checked. For Al₂O₃ on In-terminated InP(001), the HSE06 barrier for electrons from the valence edge of InP into amorphous Al₂O₃, as a mean over its interfaces, is 0.16 eV (4%) over the median of 2 laboratories' measurements, which span 0.6 eV. On Al₂O₃ on In-terminated InP(001): The disorder of so small a cell leaves a built-in field of about 0.5 V/nm in the film, in HSE06, which shifts its levels with depth."}], "members": [{"member": "no added charge", "note": "It breaks P93–In102 and In102–H263. It forms P93–H263. In HSE06 and r²SCAN H263 ends on P93 alone, and not midway in a bond.", "HSE06": 0.62, "HISS": 0.69, "r²SCAN": 0.53, "RPBE": 0.53}, {"member": "+1", "note": "It breaks P93–In102 and In102–H263. It forms P93–H263. In HSE06 and r²SCAN H263 ends on P93 alone, and not midway in a bond.", "HSE06": 0.74, "HISS": 0.76, "r²SCAN": 0.71}], "agreement": {"margin": 0.05, "all methods": {"on_each_member's_sign": {"agree": 2, "disagree": 0}, "on_each_pair's_order": {"agree": 1, "disagree": 0}}, "HISS against HSE06": {"on_each_member's_sign": {"agree": 2, "disagree": 0}, "on_each_pair's_order": {"agree": 1, "disagree": 0}, "mean_difference": 0.045, "mean_absolute_difference_as_percent_of_the_mean_size": 6.6, "mean_absolute_difference_in_changes_between_members_as_percent_of_their_mean_size": 41.7}, "r²SCAN against HSE06": {"on_each_member's_sign": {"agree": 2, "disagree": 0}, "on_each_pair's_order": {"agree": 1, "disagree": 0}, "mean_difference": -0.06, "mean_absolute_difference_as_percent_of_the_mean_size": 8.8, "mean_absolute_difference_in_changes_between_members_as_percent_of_their_mean_size": 50.0}}}, {"quantity": "the top's height over the separated reactants, with the site neutral, any molecule in the gas and any carrier at the band edge of InP, in eV", "methods_and_checks": [{"for": ["no added charge"], "about": "Plane-wave PAW DFT, with waves that fade out about a cutoff of 510 eV and end at 561, the one k-point (¼, ¼, ¼) and 0.01 eV of Gaussian smearing. A learned potential proposed each route, and r²SCAN and HSE06 each relaxed its ends and its elastic band, unless a member's note says otherwise. The other hybrids are single points on HSE06's path, and the other functionals on r²SCAN's. Each member has its own lowest route, so the partner atoms can differ, as well as what the series changes. A route has a start and an end. Each is this route's own local minimum, with the reactants or the products side by side, and their lowest form can lie well under it. Against 10 measured activation energies of H₂'s reaction with dangling bonds and of the H's loss, with zero-point terms, HSE06 was 0.35 eV off on average (16% of their size). That missed our marks, but beat predicting no change between like cases. The others' mean misses were: HISS 0.36 eV (17%), r²SCAN 0.39 eV (18%). At the Si and Ge of a channel, its barriers counted from H₂ in the gas were on average 0.33 eV too low (21%), and its energies to free an H atom 0.48 eV too high (18%). Some of the measured barriers count from H₂ dissolved in the oxide, which could move that first error by 0.1 eV (6%) either way. Those are all in Si, SiGe, SiC or SiO₂, and no other material's, passivant's or step's energy was checked. On Al₂O₃ on In-terminated InP(001): The disorder of so small a cell leaves a built-in field of about 0.5 V/nm in the film, in HSE06, which shifts its levels with depth."}, {"for": ["+1"], "about": "Plane-wave PAW DFT, with waves that fade out about a cutoff of 510 eV and end at 561, the one k-point (¼, ¼, ¼) and 0.01 eV of Gaussian smearing. A learned potential proposed each route, and r²SCAN and HSE06 each relaxed its ends and its elastic band, unless a member's note says otherwise. The other hybrids are single points on HSE06's path, and the other functionals on r²SCAN's. Each member has its own lowest route, so the partner atoms can differ, as well as what the series changes. A route has a start and an end. Each is this route's own local minimum, with the reactants or the products side by side, and their lowest form can lie well under it. Against 10 measured activation energies of H₂'s reaction with dangling bonds and of the H's loss, with zero-point terms, HSE06 was 0.35 eV off on average (16% of their size). That missed our marks, but beat predicting no change between like cases. The others' mean misses were: HISS 0.36 eV (17%), r²SCAN 0.39 eV (18%). At the Si and Ge of a channel, its barriers counted from H₂ in the gas were on average 0.33 eV too low (21%), and its energies to free an H atom 0.48 eV too high (18%). Some of the measured barriers count from H₂ dissolved in the oxide, which could move that first error by 0.1 eV (6%) either way. Those are all in Si, SiGe, SiC or SiO₂, and no other material's, passivant's or step's energy was checked. For Al₂O₃ on In-terminated InP(001), the HSE06 barrier for electrons from the valence edge of InP into amorphous Al₂O₃, as a mean over its interfaces, is 0.16 eV (4%) over the median of 2 laboratories' measurements, which span 0.6 eV. On Al₂O₃ on In-terminated InP(001): The disorder of so small a cell leaves a built-in field of about 0.5 V/nm in the film, in HSE06, which shifts its levels with depth."}], "members": [{"member": "no added charge", "note": "It breaks P93–In102 and In102–H263. It forms P93–H263. In HSE06 and r²SCAN H263 ends on P93 alone, and not midway in a bond.", "HSE06": 1.43, "HISS": 1.6, "r²SCAN": 1.36, "RPBE": 1.26}, {"member": "+1", "note": "It breaks P93–In102 and In102–H263. It forms P93–H263. In HSE06 and r²SCAN H263 ends on P93 alone, and not midway in a bond.", "HSE06": 0.49, "HISS": 0.31, "r²SCAN": 0.74}], "agreement": {"margin": 0.05, "all methods": {"on_each_member's_sign": {"agree": 2, "disagree": 0}, "on_each_pair's_order": {"agree": 1, "disagree": 0}}, "HISS against HSE06": {"on_each_member's_sign": {"agree": 2, "disagree": 0}, "on_each_pair's_order": {"agree": 1, "disagree": 0}, "mean_difference": -0.005, "mean_absolute_difference_as_percent_of_the_mean_size": 18.2, "mean_absolute_difference_in_changes_between_members_as_percent_of_their_mean_size": 37.2}, "r²SCAN against HSE06": {"on_each_member's_sign": {"agree": 2, "disagree": 0}, "on_each_pair's_order": {"agree": 1, "disagree": 0}, "mean_difference": 0.09, "mean_absolute_difference_as_percent_of_the_mean_size": 16.7, "mean_absolute_difference_in_changes_between_members_as_percent_of_their_mean_size": 34.0}}}]}